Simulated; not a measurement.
{"formula": "Pb2PaBr8", "space_group": "C2/m", "property": "effective masses", "method": {"name": "r²SCAN+rVV10 without spin–orbit coupling or phonons, as the bare bands' conductivity masses, averaged over each edge's carriers at 300 K", "program": "The DFT code and BoltzTraP2 26.3.1"}, "notes": ["A carrier's mass is the harmonic mean over directions.", "The distance to the next band is the least at one k-point, among the states within 0.1 eV of the edge.", "A density-of-states mass is that of one band with both spins which would hold as many carriers.", "The moments are held in their order, which a real crystal may have lost at 300 K. Another order, even of nearly the same energy, can halve or double a heavy mass.", "Values are capped at 50 mₑ. A heavier mass is only rough, and the interpolation's noise can make it far too light.", "In reality an actinide's 5f bands are much changed by spin–orbit coupling and by correlation, which are left out, so the figures for any edge that is made of them are only a rough guide.", "Coordinates of k are in the reciprocal axes of the conventional cell.", "The remaining notes are on the crystal's structure and ground state.", "Few compounds of Pa have been made, so a missing competing phase is likelier than usual.", "A partly filled 5f shell has several states in r²SCAN, and a calculation can end in one that is up to 0.1 eV per atom above the lowest, with another gap and another ranking of the magnetic orders.", "r²SCAN puts the filled 5f levels of protactinium too high and the empty ones too low, so the real gap may be much wider than r²SCAN's, as it was by 1.5 to 2 eV in our tests of three dioxides.", "The ground state's two gaps alone don't show whether spin–orbit coupling has inverted the bands.", "With spin–orbit coupling a gap in r²SCAN+rVV10 is usually too narrow, unless the bands are inverted, so it needn't be nearer the real one than the gap without.", "r²SCAN+rVV10 can choose the wrong magnetic order, or give one to a crystal that really has none."], "caution": "Some of these results are doubtful; see the notes after them.", "values": {"electron_mass_mₑ": 34, "electron_masses_by_direction_mₑ": {"along b": 18, "at 8° from c": 41, "at 8° from the normal to the bc plane": "over 50"}, "electron_density_of_states_mass_mₑ": 8.5, "effective_density_of_conduction_states_at_300_K_per_cm3": 6.2e+20, "conduction_bottom_at": "zone-boundary point k = (1, 0, −0.5)", "distance_to_the_next_conduction_band_of_its_spin_eV": 0.04, "distance_to_the_conduction_bottom_of_the_other_spin_eV": 0.21, "hole_mass_mₑ": "over 50", "hole_masses_by_direction_mₑ": {"at 24° from c": "over 50", "along b": "over 50", "at 5° from [101]": "over 50"}, "hole_density_of_states_mass_mₑ": 18, "effective_density_of_valence_states_at_300_K_per_cm3": 2e+21, "valence_top_at": "zone-boundary point k = (0.5, 0.5, 0)", "distance_to_the_next_valence_band_of_its_spin_eV": 1.95, "distance_to_the_valence_top_of_the_other_spin_eV": 1.96}, "structure": {"cell": {"a": 13.9, "b": 7.061, "c": 7.946, "beta": 91.11}, "sites": [["Pb", "4i", 0.1384, 0, 0.5282], ["Pa", "2a", 0, 0, 0], ["Br", "4i", 0.1935, 0, 0.9005], ["Br", "4i", 0.3152, 0, 0.3893], ["Br", "8j", 0.0455, 0.2587, 0.2561]], "relaxed_in": "r²SCAN+rVV10", "starting_structure": "a calculated one from the Alexandria database"}, "ground_state": {"method": "r²SCAN+rVV10", "program": "dft", "energy_above_hull_meV_per_atom": 77, "magnetic_order": "ferromagnetic", "kind_of_order_is_decided_in_this_method": false}, "notes_on_the_results": {"notes": ["Electrons, whose edge lies at the zone-boundary point k = (1, 0, −0.5): 17.5 mₑ along b, 41.1 at 8° from c and 150 at 8° from the normal to the bc plane, with a harmonic mean of 33.9. Their density-of-states mass, that of one band with both spins which would hold as many carriers as all their valleys do, is 8.45 mₑ. At the edge's own wavevector, the next band of its spin lies 0.12 eV higher. Among the states within 0.1 eV of the edge, that vertical distance falls to about 0.04 eV. The other spin's edge lies about 0.21 eV higher.", "The valence band comes within 0.02 eV of its top at the zone-boundary point k = (1, 0, −0.5) too.", "Holes, whose edge lies at the zone-boundary point k = (0.5, 0.5, 0): 290 mₑ at 24° from c, 560 along b and 1300 at 5° from [101], with a harmonic mean of 500. Their band comes within 0.02 eV of that edge at the zone-boundary point k = (1, 0, −0.5), where the gap counts as direct. Their density-of-states mass, that of one band with both spins which would hold as many carriers as all their valleys do, is 18.4 mₑ. At the edge's own wavevector, the next band of its spin lies 2.17 eV lower. Among the states within 0.1 eV of the edge, that vertical distance falls to about 1.95 eV. The other spin's edge lies about 1.96 eV lower.", "HSE06 puts the conduction bottom at zone-boundary point k = (0.5, 0.5, 0), so the electrons' masses may differ from these.", "The gap of these bands, 1.19 eV, is well under HSE06's, 2.99, so their edges may be other states than the real ones, or have other shapes.", "The remaining notes are on the crystal's structure and ground state.", "The ground state's moments on protactinium are the spins alone, without the orbital moments that spin–orbit coupling brings. The real moments on protactinium, and their order, may be quite different, or they may vanish.", "The magnetic order is undecided, since the lowest states are too close to rank with confidence. The spins lie 7.1 Å or more apart and hardly couple, so they would be paramagnetic at all but the lowest temperatures."], "on_the_method": {"known_error": "We have no test on magnets or on bands as narrow as its electrons' and holes', whose masses depend strongly on the functional, and whose real carriers often hop as small polarons."}}, "run_times": {"this_property": ["r²SCAN+rVV10 single point with band energies, 5 runs (11 atoms, 144 k-points, spin-polarised): from 24 s to 55 s (both of those: bands at 320 k-points) on 16 vCPUs, summing to 3.0 min.", "BoltzTraP2, band interpolation and Boltzmann transport (11 atoms, 10 bands, 185 irreducible k-points): 4 s on 4 vCPUs (Intel Xeon).", "Together these used 49 vCPU-minutes."]}}